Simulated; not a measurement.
{"formula": "C12H16AgBF4N4O2", "space_group": "P-4", "property": "electronic permittivity and Born charges", "method": {"name": "HSE06 perturbation theory, with the ions held, on the structure from r²SCAN+rVV10", "program": "dft", "known_error": "In our tests of HSE06 on 19 crystals without moments, the electronic permittivity was typically 2% from the measured one, and at worst 35% too low, but no tested crystal was molecular or hydrogen-bonded."}, "notes": ["The indices and the reflectance, at normal incidence, hold well below the gap and above the vibrations, and the polarisability is by Clausius and Mossotti's relation. A single permittivity is a mean over directions, and the single index and the reflectance follow from the mean electronic permittivity. The principal indices are listed lowest first, and the birefringence is their spread.", "Tensors have x along a and y in the plane of a and b, and a Born tensor is that of the atom at its site's listed position, with a row for each direction of the field. An element's sites are numbered in the structure's order.", "The structure's stability wasn't tested in HSE06.", "The remaining notes are on the crystal's structure and ground state.", "r²SCAN+rVV10 puts Cu's and Ag's filled d levels too high, so such a compound's gap is typically 0.6 to 1.1 eV too narrow, and can close."], "values": {"electronic_permittivity": 2.3, "refractive_index": 1.52, "principal_refractive_indices": [1.499, 1.499, 1.551], "birefringence": 0.052, "reflectance_below_the_gap": 0.042, "electronic_polarisability_Å3_per_formula_unit": 29.2, "electronic_permittivity_tensor": [[2.25, 0, 0], [0, 2.25, 0], [0, 0, 2.4]], "born_charges_e": [{"site": "Ag", "mean": 0.96, "tensor": [[0.85, 0, 0], [0, 0.85, 0], [0, 0, 1.17]]}, {"site": "B", "mean": 2.45, "tensor": [[2.52, -0.03, 0], [0.03, 2.52, 0], [0, 0, 2.31]]}, {"site": "C1", "mean": 0.67, "tensor": [[0.66, -0.3, -0.16], [-0.48, 0.83, 0.31], [0.1, 0.13, 0.52]]}, {"site": "C2", "mean": 0.38, "tensor": [[0.24, 0.09, -0.09], [0.16, 0.43, -0.2], [-0.14, -0.19, 0.47]]}, {"site": "C3", "mean": -0.04, "tensor": [[-0.05, 0.01, -0.01], [0.04, -0.03, 0.11], [0.03, 0.06, -0.04]]}, {"site": "O", "mean": -1.05, "tensor": [[-1.08, 0.51, 0], [0.69, -1.26, 0], [0, 0, -0.82]]}, {"site": "N", "mean": -0.57, "tensor": [[-0.44, -0.06, 0.06], [-0.12, -0.61, 0.18], [0.14, 0.15, -0.67]]}, {"site": "H1", "mean": -0.02, "tensor": [[-0.06, 0.01, -0.03], [-0.04, -0.05, -0.08], [-0.15, -0.05, 0.04]]}, {"site": "H2", "mean": 0.0, "tensor": [[0.08, -0.04, 0.05], [0.06, -0.06, 0.03], [-0.04, 0.14, -0.02]]}, {"site": "H3", "mean": 0.12, "tensor": [[0.16, -0.03, 0.01], [0.01, 0.12, 0.05], [0, 0, 0.09]]}, {"site": "H4", "mean": 0.09, "tensor": [[0.15, 0.06, 0.03], [0.05, 0.04, 0.02], [0.01, 0.02, 0.09]]}, {"site": "F", "mean": -0.96, "tensor": [[-1.05, -0.2, -0.28], [-0.23, -0.89, -0.26], [-0.22, -0.23, -0.94]]}]}, "structure": {"cell": {"a": 8.59, "c": 5.483}, "sites": [["Ag", "1a", 0, 0, 0], ["B", "1c", 0.5, 0.5, 0], ["C", "4h", 0.0979, 0.4077, 0.2218], ["C", "4h", 0.156, 0.2407, 0.5767], ["C", "4h", 0.2219, 0.3311, 0.3795], ["O", "2g", 0, 0.5, 0.3713], ["N", "4h", 0.1022, 0.1702, 0.7341], ["H", "4h", 0.0283, 0.3199, 0.1266], ["H", "4h", 0.1576, 0.4794, 0.0858], ["H", "4h", 0.2985, 0.4187, 0.4598], ["H", "4h", 0.2938, 0.2546, 0.2664], ["F", "4h", 0.3936, 0.4198, 0.8524]], "relaxed_in": "r²SCAN+rVV10", "starting_structure": "a measured one from the Crystallography Open Database"}, "ground_state": {"method": "r²SCAN+rVV10", "program": "dft", "energy_above_hull_meV_per_atom": 293, "magnetic_order": "none"}, "notes_on_the_results": {"notes": ["The remaining notes are on the crystal's structure and ground state.", "Its volume ends 12% smaller than in the measured structure from which it began. The calculation leaves out thermal and zero-point expansion."]}, "run_times": {"this_property": ["HSE06 single point (40 atoms, 8 k-points): 24 s on 16 vCPUs (Intel Xeon).", "HSE06 DFPT permittivity and Born charges with their ground state (40 atoms, 8 k-points, further k-points of its own for the field's response): 66 s on 16 vCPUs (Intel Xeon).", "Together these used 24 vCPU-minutes."]}}